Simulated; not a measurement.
{"formula": "ScHf4Fe5", "space_group": "P4/mmm", "property": "orbital make-up of the electronic states", "method": {"name": "r²SCAN, with Löwdin's projections of the states", "program": "our DFT code", "known_error": "In our tests on 61 crystals, our DFT code and VASP agreed within 0.05 eV on a centre and 1 point on a share nine times in ten, but another choice of orbitals often changes a share by 10 to 60% of itself, and typically moves a centre by 0.1 eV, or by 0.3 for an early metal's d and 0.7 for a metal's p."}, "notes": ["Our DFT code projects the states on free atoms' orbitals, made orthogonal by Löwdin's method, and our own script averages over energy, so counts and shares are approximate.", "A shell's centre is the mean energy of the middle 80% of its filled states, over all its element's atoms, and its marks are the means around their 10% and 90% points. Its count includes its share of the bonds, so a formally empty shell has one too.", "Energies are from the Fermi level, and states are counted down to −12 eV, or −17 for Sc 3d and Hf 5d. A shell may have gaps between its marks, so its centre is a mean and needn't be a level. Weight in a distant band can pull a mark far out, and the centre too.", "Densities of states are of both spins, and are converged to about 5%, except beside narrow peaks and in dips. Those at the Fermi level are averaged over about 0.1 eV, so beside a steep edge they take in its tail.", "The rest of the states lies in shells that aren't named, such as most elements' outer s, or in no orbital, as between the atoms. Most metals' empty p shells aren't projected on, so their neighbours' counts and shares take in part of that weight.", "The d shell of Sc is wide enough to take in part of the neighbours' states, so its weight in the filled states and at the Fermi level can be too high.", "These states are calculated without spin–orbit coupling, which would split Hf 5d.", "The remaining notes are on the crystal's structure and ground state.", "r²SCAN puts the magnetic metals Cr, Fe and Co too low in energy beside many of their compounds, so one that has been made can seem unstable, most of all where that element is among its competing phases."], "values": {"filled_shells": {"Sc 3d": {"electrons_per_atom": 2.0, "centre_eV": -1.48, "lower_mark_eV": -3.1, "upper_mark_eV": -0.5}, "Hf 5d": {"electrons_per_atom": 3.2, "centre_eV": -2.33, "lower_mark_eV": -4.0, "upper_mark_eV": -0.9}, "Fe 3d": {"electrons_per_atom": 7.0, "centre_eV": -1.42, "lower_mark_eV": -2.8, "upper_mark_eV": -0.6}}, "states_at_the_fermi_level_per_eV_per_atom": 0.22, "mean_states_per_eV_per_atom_in_ranges_from_the_fermi_level": {"−1.5 to 0 eV": 1.76, "−0.3 to 0 eV": 0.31, "0 to 0.3 eV": 0.19, "0 to 1.5 eV": 0.68}, "shares_at_the_fermi_level_percent": {"Fe 3d": 45, "Hf 5d": 16, "Sc 3d": 6, "the rest": 33}, "states_at_the_fermi_level_per_eV_per_atom_of_its_element": {"Sc 3d": 0.13, "Hf 5d": 0.091, "Fe 3d": 0.2}}, "structure": {"cell": {"a": 3.118, "c": 15.596}, "sites": [["Sc", "1a", 0, 0, 0], ["Hf", "2g", 0, 0, 0.1977], ["Hf", "2g", 0, 0, 0.3994], ["Fe", "1d", 0.5, 0.5, 0.5], ["Fe", "2h", 0.5, 0.5, 0.1046], ["Fe", "2h", 0.5, 0.5, 0.3018]], "relaxed_in": "r²SCAN", "starting_structure": "a calculated one from the Alexandria database"}, "ground_state": {"method": "r²SCAN", "program": "our DFT code", "energy_above_hull_meV_per_atom": 112, "magnetic_order": "none"}, "notes_on_the_results": {"notes": ["Within 1.5 eV of the Fermi level the density of states, per eV and atom and averaged over about 0.1 eV, is highest (2.80) at −1.00 eV. It stays above half of that from −2.08 to −0.48 eV, which reaches beyond those 1.5 eV. Within 1.5 eV of the Fermi level it is lowest (0.15) at +0.40 eV."]}, "run_times": {"this_property": ["Our DFT code, r²SCAN single point with density of states (10 atoms, 363 k-points, 2,205-point k-mesh for the density of states): 25 s on 16 vCPUs (AMD EPYC)."]}}